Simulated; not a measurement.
{"formula": "AgHBr", "space_group": "Fmmm", "property": "effective masses", "method": {"name": "r²SCAN+rVV10 without spin–orbit coupling or phonons, as the bare bands' conductivity masses, averaged over each edge's carriers at 300 K", "program": "The DFT code and BoltzTraP2 26.3.1", "known_error": "In our tests against HSE06 with spin–orbit coupling, r²SCAN's mean masses were 8% off for the electrons of 12 semiconductors and 13% off for the holes of nine, which were mostly too light."}, "notes": ["The layers lie in the ab plane.", "A carrier's mass is the harmonic mean over directions.", "The distance to the next band is the least at one k-point, among the states within 0.1 eV of the edge.", "Coordinates of k are in the reciprocal axes of the conventional cell.", "The remaining notes are on the crystal's structure and ground state.", "r²SCAN+rVV10 puts Cu's and Ag's filled d levels too high, so such a compound's gap is typically 1 to 2 eV too narrow, and can close."], "values": {"electron_mass_mₑ": 0.96, "electron_masses_by_direction_mₑ": {"along b": 0.83, "along a": 0.99, "along c": 1.1}, "electron_mass_within_layers_mₑ": 0.91, "electron_density_of_states_mass_mₑ": 0.95, "effective_density_of_conduction_states_at_300_K_per_cm3": 2.3e+19, "conduction_bottom_at": "Γ", "distance_to_the_next_conduction_band_eV": 2.72, "hole_mass_mₑ": 3.0, "hole_masses_by_direction_mₑ": {"along b": 2.6, "along a": 2.9, "along c": 3.6}, "hole_mass_within_layers_mₑ": 2.7, "hole_density_of_states_mass_mₑ": 4.5, "effective_density_of_valence_states_at_300_K_per_cm3": 2.4e+20, "valence_top_at": "zone-boundary point k = (0, 0, 1)", "distance_to_the_next_valence_band_eV": 0.0}, "structure": {"cell": {"a": 5.974, "b": 6.001, "c": 14.435}, "sites": [["Ag", "8f", 0.25, 0.25, 0.25], ["H", "8g", 0.0624, 0, 0], ["Br", "8i", 0, 0, 0.3717]], "relaxed_in": "r²SCAN+rVV10", "starting_structure": "a calculated one from the Open Quantum Materials Database"}, "ground_state": {"method": "r²SCAN+rVV10", "program": "dft", "energy_above_hull_meV_per_atom": 59, "magnetic_order": "none"}, "run_times": {"this_property": ["r²SCAN+rVV10 single point with band energies (6 atoms, 64 k-points, bands at 79 k-points): 12 s on 4 vCPUs (Intel Xeon).", "r²SCAN+rVV10 single point with band energies, 4 runs (6 atoms, 64 k-points): from 4 s (bands at 235 k-points) to 13 s (bands at 320 k-points) on 16 vCPUs, summing to 29 s.", "BoltzTraP2, band interpolation and Boltzmann transport (6 atoms, 4 bands, 516 irreducible k-points): 5 s on 4 vCPUs (Intel Xeon).", "Together these used 8.9 vCPU-minutes."]}}